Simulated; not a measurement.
{"series": "Core levels after a step on bare Co(0001): TiL₄ dissociates at its bond to L", "what_changes": "the ligand L", "about": "These values are gathered from the members' own records, and the series may have further members that aren't given here. A pair of members is compared in the methods that have both. The methods disagree on it if two put it in opposite orders, each by more than any stated margin, and it's otherwise too close to tell if one is within that margin. Signs are counted likewise. A percentage is null where the mean size is within the margin. Agreement between methods doesn't show that they're right.", "quantities": [{"quantity": "Ti 2p3/2 binding energy from the Fermi level, in eV", "methods_and_checks": ["Plane-wave PAW DFT in VASP 6.6.1, as the difference of total energies with and without a core hole, corrected on a surface for the hole's periodic images. Each functional takes the same structure, which r²SCAN+rVV10 in our DFT code relaxed, mostly from a learned potential's proposal. Each element's binding energies are tied to one measured line, so the functionals' agreement on their size shows little, and it's their changes between members that test them. The runs have a frozen core, and on our test molecules r²SCAN's 2p shifts of Al, Si, P and S were on average 6 to 7% larger than all-electron PySCF's, by up to 0.6 eV, and some metals' were off by as large a share or more. A small shift whose initial- and final-state parts nearly cancel can be off by a larger one. A member with unlike atoms of an element gives the sort that its note names. Unless the quantity names an element, that atom can be of another element from one member to the next, as the one that binds comes first. Outside metals each face has its own zero, its vacuum level, so a change of binding energy between faces includes that of their potentials, and spectra wouldn't show it as it stands. Members can differ in their site and coverage, and their own records have the known errors."], "members": [{"member": "Cl", "note": "2p3/2 of Ti in Cl3Ti, bonded to 3 Cl, and to 2 Co of the surface; its own record has a doubt; its sort is unchecked against measurements. The runs are spin-polarised, and for such a Ti cases with and without spin compare poorly.", "r²SCAN": 454.44, "RPBE": 454.68, "PBEsol": 454.73}, {"member": "NMe₂", "note": "2p3/2 of Ti in C6H18N3Ti, bonded to 3 N, and to 2 Co of the surface; its own record has a doubt; its sort is unchecked against measurements. The runs are spin-polarised, and for such a Ti cases with and without spin compare poorly.", "r²SCAN": 454.63, "RPBE": 454.74, "PBEsol": 454.74}], "agreement": {"margin": 0.1, "all methods": {"on_each_member's_sign": {"agree": 2, "disagree": 0}, "on_each_pair's_order": {"agree": 0, "disagree": 0, "too_close_to_tell": 1}}, "RPBE against r²SCAN": {"on_each_member's_sign": {"agree": 2, "disagree": 0}, "on_each_pair's_order": {"agree": 0, "disagree": 0, "too_close_to_tell": 1}, "mean_difference": 0.175, "mean_absolute_difference_as_percent_of_the_mean_size": 0.0, "mean_absolute_difference_in_changes_between_members_as_percent_of_their_mean_size": 68.4}, "PBEsol against r²SCAN": {"on_each_member's_sign": {"agree": 2, "disagree": 0}, "on_each_pair's_order": {"agree": 0, "disagree": 0, "too_close_to_tell": 1}, "mean_difference": 0.2, "mean_absolute_difference_as_percent_of_the_mean_size": 0.0, "mean_absolute_difference_in_changes_between_members_as_percent_of_their_mean_size": 94.7}}}, {"quantity": "shift from the substrate's own line, of a surface atom that the species has changed, in eV", "methods_and_checks": ["Plane-wave PAW DFT in VASP 6.6.1, as the difference of total energies with and without a core hole, corrected on a surface for the hole's periodic images. Each functional takes the same structure, which r²SCAN+rVV10 in our DFT code relaxed, mostly from a learned potential's proposal. Each element's binding energies are tied to one measured line, so the functionals' agreement on their size shows little, and it's their changes between members that test them. The runs have a frozen core, and on our test molecules r²SCAN's 2p shifts of Al, Si, P and S were on average 6 to 7% larger than all-electron PySCF's, by up to 0.6 eV, and some metals' were off by as large a share or more. A small shift whose initial- and final-state parts nearly cancel can be off by a larger one. A member with unlike atoms of an element gives the sort that its note names. Unless the quantity names an element, that atom can be of another element from one member to the next, as the one that binds comes first. Outside metals each face has its own zero, its vacuum level, so a change of binding energy between faces includes that of their potentials, and spectra wouldn't show it as it stands. Members can differ in their site and coverage, and their own records have the known errors."], "members": [{"member": "Cl", "note": "2p3/2 of surface Co bonded to 9 Co, and to Ti of the species; its own record has a doubt; its sort is unchecked against measurements", "r²SCAN": 0.17, "RPBE": 0.21, "PBEsol": 0.18}, {"member": "NMe₂", "note": "2p3/2 of surface Co bonded to 9 Co, and to N of the species; its own record has a doubt; its sort is unchecked against measurements", "r²SCAN": -0.05, "RPBE": -0.09, "PBEsol": -0.09}], "agreement": {"margin": 0.1, "all methods": {"on_each_member's_sign": {"agree": 1, "disagree": 0, "too_close_to_tell": 1}, "on_each_pair's_order": {"agree": 1, "disagree": 0}}, "RPBE against r²SCAN": {"on_each_member's_sign": {"agree": 1, "disagree": 0, "too_close_to_tell": 1}, "on_each_pair's_order": {"agree": 1, "disagree": 0}, "mean_difference": 0.0, "mean_absolute_difference_as_percent_of_the_mean_size": 36.4, "mean_absolute_difference_in_changes_between_members_as_percent_of_their_mean_size": 36.4}, "PBEsol against r²SCAN": {"on_each_member's_sign": {"agree": 1, "disagree": 0, "too_close_to_tell": 1}, "on_each_pair's_order": {"agree": 1, "disagree": 0}, "mean_difference": -0.015, "mean_absolute_difference_as_percent_of_the_mean_size": 22.7, "mean_absolute_difference_in_changes_between_members_as_percent_of_their_mean_size": 22.7}}}]}